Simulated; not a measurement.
{"formula": "CaZrNi10", "space_group": "Pmmm", "property": "relaxed structure and formation energy", "method": {"name": "r²SCAN", "program": "dft", "known_error": "On magnetic metals in our tests, it missed measured formation enthalpies by 0.08 eV per atom and volumes by 2% on average. Its competing phases and elements may have used any of our builds. Put on one zero, their energies agreed within 0.13 meV per atom in nine of ten, but about one magnetic run in fifty ended in another state."}, "notes": ["A learned potential took the relaxation's first steps, and DFT finished it. No distortion of lower symmetry was looked for, except any that an order of spins or orbitals brings, so the crystal may be unstable against one.", "The hull is built from a list of measured and predicted phases of these elements, in the same method. Most of those were relaxed by a learned potential and then loosely by DFT, which in a few left the potential's cell as it was.", "In our tests the cohesive energies of 22 transition metals missed by 0.4 eV per atom on average, and a compound carries its elements' errors in proportion.", "The states at the Fermi level are averaged over about 0.1 eV.", "A label such as Ni1 counts that element's sites, in the structure's order.", "Our list of phases has no other structure of this formula, so none was compared.", "r²SCAN can give a metal moments that are too large, or that the real one lacks, and can choose the wrong order."], "values": {"formation_energy_eV_per_atom": -0.176, "energy_above_hull_meV_per_atom": 15, "cohesive_energy_eV_per_atom": 4.7, "band_gap_eV": 0.0, "states_at_fermi_level_per_eV_per_atom": 0.75, "unenhanced_sommerfeld_coefficient_mJ_per_K2_per_mol_of_atoms": 1.78, "density_g_per_cm3": 7.69, "volume_Å3_per_atom": 12.92, "magnetic_order": "ferromagnetic", "kind_of_order_is_decided_in_this_method": true, "net_moment_μB_per_formula_unit": 3.87, "dimensions_of_bonding": 3, "is_polar": false, "nearest_neighbours_Å": {"Ni–Ni": 2.34, "Zr–Ni": 2.69, "Ca–Ni": 2.81}, "neighbours": {"Ca": "18 Ni at 2.81 to 3.15 Å", "Zr": "18 Ni at 2.69 to 3.09 Å", "Ni1": "8 Ni (4 at 2.35 and 4 at 2.36 Å) and 4 Zr at 3.09 Å [icosahedron]", "Ni2": "8 Ni at 2.44 Å and 4 Ca at 3.09 Å [icosahedron]", "Ni3": "9 Ni at 2.36 to 2.75 Å, 2 Zr at 2.74 Å and 1 Ca at 2.82 Å", "Ni4": "9 Ni (6 at 2.38 to 2.44 and 3 at 2.75 to 2.92 Å), 1 Zr at 2.69 Å and 2 Ca at 2.81 Å", "Ni5": "8 Ni at 2.34 to 2.44 Å, 2 Zr at 3.03 Å and 2 Ca at 3.15 Å [icosahedron]"}, "shortest_distances_of_other_pairs_Å": {"Ca–Ca": 3.91, "Zr–Zr": 3.91}, "lowest_mixture_of_other_formulas": [{"formula": "ZrNi5", "space_group": "F-43m", "share_of_atoms": 0.5, "formation_energy_eV_per_atom": -0.302, "structure_is_from": "the Materials Project"}, {"formula": "Ca2Ni7", "space_group": "R-3m", "share_of_atoms": 0.375, "formation_energy_eV_per_atom": -0.105, "structure_is_from": "the Materials Project"}, {"formula": "Ni", "share_of_atoms": 0.125}], "energy_above_that_mixture_meV_per_atom": 15}, "structure": {"cell": {"a": 3.905, "b": 4.788, "c": 8.294}, "sites": [["Ca", "1a", 0, 0, 0], ["Zr", "1g", 0, 0.5, 0.5], ["Ni", "1d", 0.5, 0, 0.5], ["Ni", "1f", 0.5, 0.5, 0], ["Ni", "2q", 0, 0, 0.3403], ["Ni", "2r", 0, 0.5, 0.1763], ["Ni", "4v", 0.5, 0.2553, 0.2584]], "relaxed_in": "r²SCAN", "before_relaxation": {"source": "a calculated one from the Alexandria database", "space_group": "Pmmm", "cell": {"a": 3.955, "b": 4.837, "c": 8.365}, "sites": [["Ca", "1a", 0, 0, 0], ["Zr", "1g", 0, 0.5, 0.5], ["Ni", "1d", 0.5, 0, 0.5], ["Ni", "1f", 0.5, 0.5, 0], ["Ni", "2q", 0, 0, 0.3404], ["Ni", "2r", 0, 0.5, 0.1768], ["Ni", "4v", 0.5, 0.2552, 0.2584]]}}, "notes_on_the_results": {"notes": ["The formation energy is relative to fcc Ca, ω-Zr (lower in r²SCAN than its usual form) and ferromagnetic fcc Ni.", "The relaxed crystal is itself among the listed phases, one from Alexandria."]}, "run_times": {"relaxation_and_ground_state": ["The learned potential PET-OMat, first guess at the structure, which DFT may not use (12 atoms): 11 s on 4 vCPUs (AMD EPYC).", "r²SCAN single point, 17 runs (12 atoms): from 12 s (210 k-points, light settings) to 33 s (210 k-points, spin-polarised, light settings) on 4 vCPUs (AMD EPYC), summing to 7.4 min.", "r²SCAN single point, 14 runs (spin-polarised): from 20 s (12 atoms, 576 k-points) to 2.0 min (24 atoms, 300 k-points) on 16 vCPUs (AMD EPYC), summing to 10 min.", "r²SCAN relaxation, 3 runs (spin-polarised, 5 steps): from 21 s (12 atoms, 252 k-points) to 2.6 min (24 atoms, 300 k-points) on 16 vCPUs (AMD EPYC), summing to 4.5 min.", "r²SCAN single point, 6 runs (spin-polarised, light settings): from 54 s (24 atoms, 108 k-points) to 2.1 min (12 atoms, 210 k-points) on 16 vCPUs (AMD EPYC), summing to 8.0 min.", "r²SCAN single point, 2 runs (12 atoms, 210 k-points, spin-polarised, light settings): 1.9 to 5.2 min each on 4 vCPUs (AMD EPYC).", "r²SCAN single point with band energies (12 atoms, 576 k-points, bands at 254 k-points, spin-polarised): 41 s on 16 vCPUs (AMD EPYC).", "Together these used 7.1 vCPU-hours."]}}